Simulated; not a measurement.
{"formula": "Pd5In", "space_group": "P-62m", "property": "Bader charges", "method": {"name": "r²SCAN, with Bader's analysis of the density", "program": "our DFT code", "known_error": "In our tests on over 100 crystals, our DFT code's and VASP's mean charges of an element differed by 0.01 e in the median, and by about 0.3 e at most, in perchlorates, where our DFT code's match a calculation with all the electrons."}, "notes": ["Sites are numbered by element in the order of the structure's list, and are given only where an element's atoms differ by 0.05 e or more.", "A Bader charge is not an oxidation state: in a salt it's usually smaller, and in an alloy it also counts how the atoms share the space.", "Our own script averages the atoms' charges, and gives any maximum of the density on a bond between two like atoms of a non-metal or metalloid to those atoms.", "Electrons between the atoms, as in an electride, count as an atom's unless the density has a maximum there."], "caution": "The crystal's structure or ground state is in some doubt; see the notes after the results.", "values": {"mean_charges_e": {"Pd": -0.17, "In": 0.87}, "charges_of_unlike_sites_e": {"Pd1": -0.21, "Pd2": -0.15}, "mean_basin_volumes_Å3": {"Pd": 15.9, "In": 14.4}}, "structure": {"cell": {"a": 4.842, "c": 4.616}, "sites": [["Pd", "2c", "1/3", "2/3", 0], ["Pd", "3g", 0.3377, 0, 0.5], ["In", "1a", 0, 0, 0]], "relaxed_in": "r²SCAN", "starting_structure": "a calculated one, made by putting other elements into a structure from the Materials Project or the Crystallography Open Database and relaxing it with the learned potential PET-OMat"}, "ground_state": {"method": "r²SCAN", "program": "our DFT code", "energy_above_hull_meV_per_atom": 12, "magnetic_order": "none"}, "notes_on_the_results": {"notes": ["The remaining notes are on the crystal's structure and ground state.", "Another structure of this formula, one from Alexandria in space group Cmmm, lies 9 meV per atom below the crystal."]}, "run_times": {"this_property": ["Our DFT code, r²SCAN single point with Bader charges (6 atoms, 1,100 k-points): 21 s on 4 vCPUs (AMD EPYC)."]}}